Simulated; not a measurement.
{"formula": "RbVF4", "space_group": "C2/c", "property": "effective masses", "method": {"name": "r²SCAN+U without spin–orbit coupling or phonons, as the bare bands' conductivity masses, averaged over each edge's carriers at 300 K", "program": "The DFT code and BoltzTraP2 26.3.1"}, "notes": ["A carrier's mass is the harmonic mean over directions.", "The distance to the next band is the least at one k-point, among the states within 0.1 eV of the edge.", "A density-of-states mass is that of one band with both spins which would hold as many carriers.", "The moments are held in their order, which a real crystal may have lost at 300 K. Another order, even of nearly the same energy, can halve or double a heavy mass.", "Values are capped at 50 mₑ. A heavier mass is only rough, and the interpolation's noise can make it far too light.", "These masses can depend strongly on the U, and with the same U two codes differed by a quarter in one of our tests. Real carriers in such a crystal may hop as small polarons, which are left out.", "Coordinates of k are in the reciprocal axes of the conventional cell.", "The remaining notes are on the crystal's structure and ground state.", "In our tests on five chlorides and bromides, the gap in r²SCAN with a U was up to 1.5 eV too narrow. We have tested no fluoride, whose gap may be several eV too narrow.", "r²SCAN+U can choose the wrong magnetic order, or give one to a crystal that really has none."], "caution": "Some of these results are doubtful; see the notes after them.", "values": {"electron_mass_mₑ": "over 50", "electron_masses_by_direction_mₑ": {"along b": "over 50", "at 14° from c": "over 50", "at 14° from the normal to the bc plane": "over 50"}, "electron_density_of_states_mass_mₑ": 31, "effective_density_of_conduction_states_at_300_K_per_cm3": 4.3e+21, "conduction_bottom_at": "near k = (0.4, 0, −0.4)", "distance_to_the_next_conduction_band_of_its_spin_eV": 0.0, "distance_to_the_conduction_bottom_of_the_other_spin_eV": 1.22, "hole_mass_mₑ": 9.7, "hole_masses_by_direction_mₑ": {"along c": 6.4, "along b": 6.8, "normal to the bc plane": "over 50"}, "hole_density_of_states_mass_mₑ": 6.5, "effective_density_of_valence_states_at_300_K_per_cm3": 4.2e+20, "valence_top_at": "Γ", "distance_to_the_next_valence_band_of_its_spin_eV": 0.03, "distance_to_the_valence_top_of_the_other_spin_eV": "over 3"}, "structure": {"cell": {"a": 13.778, "b": 5.371, "c": 5.307, "beta": 111.15}, "sites": [["Rb", "4e", 0, 0.2402, 0.25], ["V", "4c", 0.25, 0.25, 0], ["F", "8f", 0.1043, 0.2937, 0.8442], ["F", "8f", 0.2305, 0.0713, 0.2942]], "relaxed_in": "r²SCAN+U (U = 1 eV on V)", "starting_structure": "a calculated one from the Open Quantum Materials Database"}, "ground_state": {"method": "r²SCAN+U", "program": "dft", "energy_above_hull_meV_per_atom": 6, "magnetic_order": "ferromagnetic", "kind_of_order_is_decided_in_this_method": false}, "notes_on_the_results": {"notes": ["Electrons, whose edge lies at a point near k = (0.4, 0, −0.4): 95 mₑ along b, 110 at 14° from c and 200 at 14° from the normal to the bc plane, with a harmonic mean of 120. Their density-of-states mass, that of one band with both spins which would hold as many carriers as all their valleys do, is 31.1 mₑ. At the edge's own wavevector, the next band of its spin lies 0.05 eV higher. Among the states within 0.1 eV of the edge, that vertical distance falls to zero. The other spin's edge lies about 1.22 eV higher.", "Holes, whose edge lies at Γ: 6.42 mₑ along c, 6.78 along b and 210 normal to the bc plane, with a harmonic mean of 9.74. Their density-of-states mass, that of one band with both spins which would hold as many carriers as all their valleys do, is 6.53 mₑ. At the edge's own wavevector, the next band of its spin lies 0.15 eV lower. Among the states within 0.1 eV of the edge, that vertical distance falls to about 0.03 eV. The other spin's edge lies about 3.58 eV lower.", "HSE06 puts the conduction bottom near k = (0.67, 0, 0.33), so the electrons' masses may differ from these.", "The gap of these bands, 1.73 eV, is well under HSE06's, 3.51, but HSE06 can overstate the gaps of such compounds, so either may be the nearer.", "The remaining notes are on the crystal's structure and ground state.", "The crystal lies 6 meV per atom above another structure of this formula, one built by analogy with a form of RbMnF₄, in space group Pbcm.", "The magnetic order is undecided, since the lowest states are too close to rank with confidence."], "on_the_method": {"known_error": "We have no test on magnets or on bands as narrow as its electrons' and holes', whose masses depend strongly on the functional and the U, and whose real carriers often hop as small polarons."}}, "run_times": {"this_property": ["r²SCAN+U single point with band energies, 6 runs (12 atoms, 200 k-points, spin-polarised): from 12 s (bands at 34 k-points) to 31 s (bands at 296 k-points) on 16 vCPUs, summing to 2.1 min.", "BoltzTraP2, band interpolation and Boltzmann transport (12 atoms, 6 bands, 376 irreducible k-points): 8 s on 4 vCPUs (Intel Xeon).", "Together these used 34 vCPU-minutes."]}}